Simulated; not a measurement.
{"formula": "RbCrP2Se7", "space_group": "C2", "property": "band gap", "method": {"name": "HSE06, without phonons or spin–orbit coupling", "program": "dft", "known_error": "In our tests on 44 magnetic insulators of 3d metals, HSE06 missed the measured gap, mostly an edge of absorption, by 0.7 eV on average, and was usually too wide."}, "notes": ["Whether the gap is direct is judged in the zone of the magnetic cell, which is twice as large as the crystal's primitive cell and folds its bands.", "HSE06 can open a false gap in a magnetic chalcogenide, pnictide or intermetallic compound of V, Cr, Fe, Co or Ni that is really a metal, or make a real gap far too wide: in one of our tests three times the measured one.", "The remaining notes are on the crystal's structure and ground state.", "r²SCAN+rVV10 can choose the wrong magnetic order, or give one to a crystal that really has none."], "structure": {"cell": {"a": 9.077, "b": 10.104, "c": 6.674, "beta": 97.85}, "sites": [["Rb", "2a", 0, 0, 0], ["Cr", "2b", 0, 0.5875, 0.5], ["P", "4c", 0.2021, 0.2398, 0.5774], ["Se", "2b", 0, 0.1027, 0.5], ["Se", "4c", 0.1453, 0.4181, 0.7333], ["Se", "4c", 0.1558, 0.6111, 0.2146], ["Se", "4c", 0.1786, 0.7582, 0.6843]], "relaxed_in": "r²SCAN+rVV10", "starting_structure": "a calculated one from the Open Quantum Materials Database"}, "values": {"band_gap_eV": 2.34, "gap_type": "indirect", "least_direct_gap_eV": 2.39}, "ground_state": {"method": "r²SCAN+rVV10", "program": "dft", "energy_above_hull_meV_per_atom": 0, "band_gap_eV": 1.69, "magnetic_order": "antiferromagnetic"}, "run_times": {"this_property": ["HSE06 single point with band energies (22 atoms, 12 k-points, bands at 10 k-points, spin-polarised): 2.0 min on 16 vCPUs (AMD EPYC)."]}}